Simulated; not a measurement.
{"formula": "Ca3PN", "space_group": "Pm-3m", "property": "large polarons", "method": {"name": "r²SCAN, by Fröhlich's model and Feynman's solution of it, from the band masses, the Born charges and the vibrations at Γ", "program": "dft", "known_error": "In our tests on six simple semiconductors and halides, the electrons' coupling lay within 20% of the value that follows from measurements in five (listed by Devreese, arXiv:cond-mat/0004497) and was half of it in CuCl (whose measured phonon we took from memory), and holes, edges of d or f bands and compounds of Pb, Bi or Po weren't tested."}, "notes": ["Masses are in electron masses, at the polar phonons' energy from each band edge, and α is the Fröhlich coupling. The model leaves out short-range forces, which can trap a carrier whatever its α.", "The remaining notes are on the crystal's structure and ground state.", "A real form can lie above another if it is made at high pressure or temperature. DFT can also misrank two forms, as r²SCAN puts rutile above anatase, and hcp Co above bcc.", "The gap in r²SCAN is typically 20 to 30% too narrow, by our tests."], "caution": "Some of these results are doubtful; see the notes after them.", "values": {"electron_frohlich_coupling": 1.28, "electron_polaron_binding_meV": 53, "electron_polaron_mass_m_e": 0.48, "hole_frohlich_coupling": 1.26, "hole_polaron_binding_meV": 52, "hole_polaron_mass_m_e": 0.52, "mean_longitudinal_polar_phonon_meV": 41}, "structure": {"cell": {"a": 4.699}, "sites": [["Ca", "3c", 0, 0.5, 0.5], ["P", "1a", 0, 0, 0], ["N", "1b", 0.5, 0.5, 0.5]], "relaxed_in": "r²SCAN", "starting_structure": "a calculated one from the Materials Project"}, "ground_state": {"method": "r²SCAN", "program": "dft", "energy_above_hull_meV_per_atom": 28, "magnetic_order": "none"}, "notes_on_the_results": {"notes": ["ε∞ is 7.35 and ε₀ is 41.8, and 1/ε∞ − 1/ε₀, as a mean over directions, is 0.112. The longitudinal polar modes that screen most lie between 25 and 62 meV.", "Electrons, at Γ: the conductivity mass is 0.37, and α uses ⟨√m⟩² = 0.37, over 2 bands. Summed over the polar modes, α is 1.28, and with a mean phonon of 41 meV the length √(ħ/2mω) is 15.8 Å. The polaron is bound by 53.3 meV, and its mass is 0.48. By direction and band, the masses run from about 0.21 to 0.80 or more, so one mass stands for them only roughly.", "Holes, at Γ: the conductivity mass is 0.42, and α uses ⟨√m⟩² = 0.36, over 3 bands. Summed over the polar modes, α is 1.26, and with a mean phonon of 41 meV the length √(ħ/2mω) is 16.0 Å. The polaron is bound by 52.5 meV, and its mass is 0.52. By direction and band, the masses run from about 0.16 to 0.51 or more, so one mass stands for them only roughly.", "With so narrow a calculated gap, ε∞ and a light band's mass can be far off, and the polarons' values with them.", "The remaining notes are on the crystal's structure and ground state.", "The crystal lies 28 meV per atom above another structure of this formula, one built by analogy with a form of Ca₃AsN, in space group Pnma."]}, "run_times": {"this_property": ["r²SCAN DFPT Γ-point phonons, permittivity and Born charges with their ground state (5 atoms, 256 k-points, further k-points of its own for the field's response): 25 s on 4 vCPUs (Intel Xeon).", "r²SCAN single point with band energies (5 atoms, 5×5×5 k-mesh, bands at 49 k-points): 5 s on 4 vCPUs (AMD EPYC).", "Together these used 2.0 vCPU-minutes."]}}